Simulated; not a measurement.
{"formula": "LaScGaAl", "space_group": "F-43m", "property": "relaxed structure and formation energy", "method": {"name": "r²SCAN", "program": "dft", "known_error": "On alloys and other crystals with few anions or none in our tests, it missed measured formation enthalpies by 0.05 eV per atom and volumes by 1.5% on average. Its competing phases and elements may have used any of our builds. Put on one zero, their energies agreed within 0.13 meV per atom in nine of ten, but about one magnetic run in fifty ended in another state."}, "notes": ["A learned potential took the relaxation's first steps, and DFT finished it. No distortion of lower symmetry was looked for, except any that an order of spins or orbitals brings, so the crystal may be unstable against one.", "The hull is built from a list of measured and predicted phases of these elements, in the same method. Most of those were relaxed by a learned potential and then loosely by DFT, which in a few left the potential's cell as it was.", "In our tests the cohesive energies of 22 transition metals missed by 0.4 eV per atom on average, and a compound carries its elements' errors in proportion.", "The states at the Fermi level are averaged over about 0.1 eV.", "Our list of phases has no other structure of this formula, so none was compared."], "structure": {"cell": {"a": 7.177}, "sites": [["La", "4a", 0, 0, 0], ["Sc", "4b", 0.5, 0.5, 0.5], ["Ga", "4c", 0.25, 0.25, 0.25], ["Al", "4d", 0.75, 0.75, 0.75]], "relaxed_in": "r²SCAN", "before_relaxation": {"source": "a calculated one from the Alexandria database", "space_group": "F-43m", "cell": {"a": 7.183}, "sites": [["La", "4a", 0, 0, 0], ["Sc", "4b", 0.5, 0.5, 0.5], ["Ga", "4c", 0.25, 0.25, 0.25], ["Al", "4d", 0.75, 0.75, 0.75]]}}, "values": {"formation_energy_eV_per_atom": -0.461, "energy_above_hull_meV_per_atom": 134, "cohesive_energy_eV_per_atom": 4.06, "band_gap_eV": 0.0, "states_at_fermi_level_per_eV_per_atom": 0.41, "unenhanced_sommerfeld_coefficient_mJ_per_K2_per_mol_of_atoms": 0.96, "density_g_per_cm3": 5.04, "volume_Å3_per_atom": 23.11, "magnetic_order": "none", "dimensions_of_bonding": 3, "is_polar": false, "nearest_neighbours_Å": {"La–Ga": 3.11, "Sc–Al": 3.11, "Sc–Ga": 3.11}, "neighbours": {"La": "4 Ga at 3.11 Å, 4 Al at 3.11 Å and 6 Sc at 3.59 Å", "Sc": "4 Ga at 3.11 Å, 4 Al at 3.11 Å and 6 La at 3.59 Å", "Ga": "4 La at 3.11 Å and 4 Sc at 3.11 Å", "Al": "4 Sc at 3.11 Å and 4 La at 3.11 Å"}, "shortest_distances_of_other_pairs_Å": {"Ga–Al": 3.59}, "lowest_mixture_of_other_formulas": [{"formula": "Sc3Ga2", "space_group": "I4/mcm", "share_of_atoms": 0.417, "formation_energy_eV_per_atom": -0.643, "structure_is_from": "the Materials Project"}, {"formula": "LaAl", "space_group": "Cmcm", "share_of_atoms": 0.333, "formation_energy_eV_per_atom": -0.466, "structure_is_from": "the Materials Project"}, {"formula": "LaGaAl", "space_group": "P-6m2", "share_of_atoms": 0.25, "formation_energy_eV_per_atom": -0.691, "structure_is_by_analogy": true}], "energy_above_that_mixture_meV_per_atom": 134}, "notes_on_the_results": {"notes": ["The formation energy is relative to double hcp La, hcp Sc (ferromagnetic in r²SCAN, unlike the real metal; the moments lower that metal by about 40 meV per Sc atom), α-Ga and fcc Al.", "No lower state came from starting with parallel or opposed spins."]}, "run_times": {"relaxation_and_ground_state": ["The learned potential PET-MAD, first guess at the structure, which DFT may not use (4 atoms): 14 s on 4 vCPUs (AMD EPYC).", "r²SCAN single point, 9 runs: from 6 s (4 atoms, 432 k-points, light settings) to 16 s (8 atoms, 256 k-points, spin-polarised, light settings) on 4 vCPUs (Intel Xeon), summing to 86 s.", "r²SCAN relaxation, 2 runs (4 atoms, 4 steps): 8 s (432 k-points) and 19 s (13×13×13 k-mesh) on 4 vCPUs (Intel Xeon).", "r²SCAN single point with band energies (4 atoms, 8×8×8 k-mesh, bands at 96 k-points): 9 s on 4 vCPUs (Intel Xeon).", "Together these used 9.1 vCPU-minutes."]}}